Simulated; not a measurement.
{"step": "CoH(PF3)4* → Co(PF3)4* + H*", "covered_by": "Si*, 22 in the cell, or 14.1 a nm²", "face": "CoSi(100)", "about": "Part of a network of reactions for the thermal atomic layer deposition of CoSi on itself. The slab was cut from the crystal at rev-vdW-DF2's lattice (a = 4.419 Å), and is 7.5 Å thick, with its lowest 50% of atoms held and Co and Si outermost. In rev-vdW-DF2 it had the lowest surface energy, by only 1 to 3%, of 29 endings of 6 low-index faces that aren't polar, each in its smallest cell, at chemical potentials midway between those of the film's equilibria with its two neighbouring solids. In rev-vdW-DF2's tests of this slab with Cl, CO and an adatom, a finer k-mesh than the energies' moved an energy of adsorption by up to 0.008 eV (0.5%), a wider cell (where the site was the same) by 0.005 eV (0.3%), and more held layers by 0.01 eV (0.7%), where the percentages are of those energies' mean size. The clean slab has no moment in rev-vdW-DF2, but r²SCAN+rVV10 has a magnetic state that is 20 meV an atom lower, which isn't used.", "method": "Plane-wave PAW DFT in our DFT code. rev-vdW-DF2 made the structures and vibrations, from starts that learned potentials proposed, and r²SCAN+rVV10, optB88-vdW and RPBE are single points on those structures. optB88-vdW is close kin to rev-vdW-DF2, so their agreement shows little. RPBE has no dispersion, so it binds large fragments too weakly, to the slab and to each other. A star marks what is adsorbed. Energies are electronic, with no zero-point energy unless they say so. PET-MAD ran with D3 dispersion. The slab is Co64Si64, with its lowest 64 atoms held, in a cell of 1.56 nm² by 30 Å, with a dipole correction. Its k-mesh is 2×2 shifted for structures and 2×2 shifted for energies, which are extrapolated from a Gaussian smearing of 0.2 eV. Each energy had a search for lower electronic states. rev-vdW-DF2's also tested for a magnet, and the other methods have spin only where it found one. In a bond or a structure the slab's atoms are marked (s) and the layer's (l), and z is from the slab's highest atom under the layer alone. Atoms count as bonded within 1.22 times the sum of their covalent radii plus 0.1 Å, and hollows of different stacking aren't told apart. Wavenumbers are with the slab held still, so by the reduced mass the stretch of a bond to one of its atoms is too low, by up to about half where that atom is much the lighter. The layer is held still too, so the stretch of a heavy atom's bond to one of its light atoms can be several times too low. The layer serves as the surface. Its atoms stay near their places in the lowest arrangement found in which all touch the slab, and none of the slab's moves by over about 1.8 Å. Each energy is taken against that layer alone. Whatever the equation names is added to the whole layer. Whether such a layer would form, or last at a process's temperature, isn't tested here. Each reactant and product is at its lowest found, in a cell of its own with the whole layer. But CoH(PF3)4* was sought by landing the free molecule, so a lower form may lie behind a barrier. A path may pass through such a form, and the values still count from the given one.", "the_layer_alone_in_rev-vdW-DF2": {"copies_by_their_bonds": {"Si to 1 Co and 1 Si": 10, "Si to 2 Co and 2 Si": 4, "Si to 2 Co and 3 Si": 2, "Si to 1 Co": 2, "Si to 2 Co and 1 Si": 2, "Si to 1 Si": 2}, "contacts_of_bonding_length_between_copies": {"Si–Si": 30}}, "search": "The learned potential PET-MAD began 18 scans and 40 guesses with the bonds half made, and refined the lowest. DFT tried 3 of its lowest paths, and a lower one may exist. Moves between sites are taken to be faster than the step.", "known_errors": ["Against 15 barriers of small molecules on Ru, Rh, Ir and NiAl, derived from measurements (three are those of functionals that match molecular beams, one of them RPBE), the mean absolute error was 0.41 eV (46% of the mean size) in rev-vdW-DF2, 0.50 (55%) in r²SCAN+rVV10, 0.35 (39%) in optB88-vdW and 0.16 (18%) in RPBE. On average rev-vdW-DF2 put the 7 from the gas 0.56 eV (77%) too low, the 5 splittings on the surface 0.29 eV (31%) too low and the 3 recombinations 0.28 eV (22%) too high. In rev-vdW-DF2, 29 differences between them of over 0.2 eV (0.87 on average) were 58% off, and 86% had the right sign. So rev-vdW-DF2 missed our pass mark (0.2 eV and 25%, with differences under 50% off and 85% right in sign). RPBE met it. Trends between faces are barely tested. No measured case had a halogen, a precursor or a large ligand, or was on Mo or a silicide.", "In all 26 whole reactions that were checked against tabulated enthalpies (of metal halides, carbonyls and RuO₄), all four methods put the way from the gaseous precursor to the film too far uphill, by a mean 1.6 to 1.9 eV a molecule (47% to 57% of the mean size). Their spread doesn't show this error, and how it's shared among the steps is unknown.", "That check is of clean faces. Among spectators only two values were checked, water's binding among O on Ru and CO's barrier to burning among O on Rh (with 0.44 of a layer, against the measured 0.5), and the mean absolute error was 0.18 eV (20% of the mean size) in rev-vdW-DF2, 0.33 (37%) in r²SCAN+rVV10, 0.18 (21%) in optB88-vdW and 0.27 (30%) in RPBE. These are too few for a pass.", "A lower arrangement may exist. A fragment that is no step's reactant has seldom had such a start.", "Of 161 random states and tops on covered faces, a search twice as long from another seed found one lower by over 0.1 eV for 29 (18%), by 1.12 eV at most, and only a higher one for 25. It found one for 1 of the 2 that had none.", "In 14 random cases with no spin in the narrower cells, VASP's r²SCAN+rVV10 gave the saddles' heights over their two ends within 0.008 eV of this program's on average (1.0% of their mean size), and 0.04 eV at worst."], "outcome": "The top is a saddle that was converged on DFT's forces, with a negative curvature along its mode. DFT relaxations from its two sides gave the structures before and after it. Those could stop at 0.05 eV/Å, so either may be a shelf and no true minimum.", "top_above_the_reactants_eV": {"covered": {"rev-vdW-DF2": 0.22, "r²SCAN+rVV10": 0.35, "optB88-vdW": 0.15, "RPBE": 0.44, "range": "0.29 eV, 100% of their mean size (0.20 eV without RPBE)"}, "clean": {"rev-vdW-DF2": 0.28, "r²SCAN+rVV10": 0.32, "optB88-vdW": 0.26, "RPBE": 0.27}}, "top_above_the_free_molecule_eV": {"covered": {"rev-vdW-DF2": -0.43, "r²SCAN+rVV10": -0.34, "optB88-vdW": -0.7, "RPBE": 0.73, "range": "1.43 eV, 260% of their mean size (0.36 eV without RPBE)", "signs": "differ, but only by RPBE's"}, "clean": {"rev-vdW-DF2": -0.44, "r²SCAN+rVV10": -0.51, "optB88-vdW": -0.69, "RPBE": 0.86}}, "rise_of_the_top_from_the_clean_face_eV": {"rev-vdW-DF2": 0.01, "r²SCAN+rVV10": 0.17, "optB88-vdW": -0.01, "RPBE": -0.13, "range": "0.30 eV, of values near zero (0.18 eV without RPBE)", "signs": "differ, but only by RPBE's"}, "rates": {"about": "By transition-state theory, at kT/h over the highest in free energy of the top and the two sides, with no tunnelling, diffusion or count of equivalent paths. Where two fragments meet, a constant is per site, and is to be multiplied by both coverages. The adsorbate's atoms vibrate harmonically on a rigid slab, with imaginary modes and those under 50 cm⁻¹ raised to that, which understates the entropy of what is loosely bound. They leave out the layer's own vibrations and the entropy of its arrangements. The products apart have no energy here, so no rise to them is counted.", "°C": [200, 300, 400], "forward": {"rev-vdW-DF2_zero_point_change_to_the_top_eV": -0.12, "rev-vdW-DF2_prefactor_over_the_top_at_300_°C_per_s": "8.0e+12", "log10_rate_constant_per_s": {"rev-vdW-DF2": [11.7, 12.0, 12.2], "r²SCAN+rVV10": [10.3, 10.8, 11.2], "optB88-vdW": [12.5, 12.6, 12.7], "RPBE": [9.3, 10.0, 10.5], "range": [3.2, 2.6, 2.2], "range_without_RPBE": [2.2, 1.8, 1.5]}}, "from_the_gas": {"about": "Of an ideal gas that is trapped at every collision, and then either leaves or takes this step, on 15 sites a nm².", "collisions_per_site_and_s_at_10_Pa": [4000.0, 3600.0, 3300.0], "log10_chance_per_collision": {"rev-vdW-DF2": [-0.1, -0.5, -0.9], "r²SCAN+rVV10": [-0.6, -1.1, -1.5], "optB88-vdW": [0.0, 0.0, 0.0], "RPBE": [-11.9, -10.5, -9.5], "range": [11.9, 10.5, 9.5], "range_without_RPBE": [0.6, 1.1, 1.5]}}}, "in_rev-vdW-DF2": {"apart": {"CoH(PF3)4*": "no bond to the slab", "H*": "H to 1 Si"}, "along_the_path": {"before": {"eV_against_the_top_on_the_structures_mesh": -0.06, "parting_Co1–H18_Å": 1.54, "bonded": "no bond to the slab"}, "top": {"eV_against_the_top_on_the_structures_mesh": 0.0, "parting_Co1–H18_Å": 1.83, "bonded": "H to 1 Si"}, "after": {"eV_against_the_top_on_the_structures_mesh": -0.05, "parting_Co1–H18_Å": 2.52, "bonded": "H to 1 Si"}}, "at_the_top": {"bonds_to_the_slab_Å": {"H18–Si(l)": [1.79]}, "own_bonds_Å": {"Co1–P3": 2.07, "F2–P3": 1.59, "P3–F4": 1.59, "P3–F5": 1.59, "Co1–P7": 2.06, "F6–P7": 1.59, "P7–F8": 1.6, "P7–F9": 1.58, "Co1–P11": 2.09, "F10–P11": 1.58, "P11–F12": 1.58, "P11–F13": 1.58, "Co1–P15": 2.07, "F14–P15": 1.59, "P15–F16": 1.58, "P15–F17": 1.6, "Co1–H18": 1.83}, "bader_charge_e": -0.6, "bader_charges_e": {"Co1": -0.0, "F2": -0.82, "P3": 2.3, "F4": -0.81, "F5": -0.79, "F6": -0.81, "P7": 2.29, "F8": -0.82, "F9": -0.79, "F10": -0.79, "P11": 2.38, "F12": -0.79, "F13": -0.79, "F14": -0.81, "P15": 2.3, "F16": -0.79, "F17": -0.82}, "work_function_eV": {"the_layer_alone": 4.49, "with_it": 5.19}, "wavenumbers_cm-1": "217i 14 16 22 35 35 38 40 42 49 56 57 58 76 80 84 167 177 180 206 210 215 216 217 221 326 335 339 340 345 346 356 360 387 388 406 489 492 493 502 710 757 762 771 779 786 794 796 800 805 824 834 843 875", "structure_Å": "Co1 0.00 0.00 5.54; F2 1.30 2.48 3.97; P3 0.33 2.01 5.15; F4 -0.89 2.96 4.76; F5 0.94 2.94 6.28; F6 2.84 -1.14 4.57; P7 1.39 -1.47 5.16; F8 1.05 -2.63 4.12; F9 1.90 -2.41 6.33; F10 -0.64 1.10 8.45; P11 0.25 0.11 7.61; F12 0.02 -1.18 8.49; F13 1.65 0.52 8.20; F14 -3.17 0.34 5.22; P15 -1.96 -0.65 5.51; F16 -2.57 -1.31 6.82; F17 -2.42 -1.79 4.50; H18 -0.05 -0.09 3.71; Si(l) -0.33 0.06 1.95"}}, "notes": ["CoH(PF3)4* is taken as it lands from the gas, with no full bond from its Co to the slab. A form with one may be much lower, and may be the one in which it lands on another face.", "The clean face's top is no saddle.", "In RPBE the reactant lies above the free molecule at this structure, so barriers and rates from that state mean little there."], "notes_on_the_results": {"doubts": ["The top moves an atom of the slab or the layer by 1.01 Å, so it doesn't simply lie on the face as that was cut."]}, "run_times": ["a search for a fragment's layers with the learned potential PET-MAD (160 atoms): 7,965 s on 16 vCPUs (AMD EPYC).", "anneals by molecular dynamics, and relaxations with a learned potential, and not DFT (150 atoms): 121 s on one shared H100.", "relaxations with a learned potential, and not DFT (150 atoms): 2 s on one shared H100.", "rev-vdW-DF2 relaxation of a slab in our DFT code, 5 runs (150 atoms): 144 to 1,098 s each on 16 vCPUs (AMD EPYC, Intel Xeon).", "rev-vdW-DF2 single point on a slab in our DFT code, with a search for lower electronic states, 4 runs (150 to 168 atoms): 52 to 1,466 s each on 16 vCPUs (AMD EPYC, Intel Xeon).", "a search for a fragment's poses with the learned potential PET-MAD (168 atoms): 2,431 s on 16 vCPUs (Intel Xeon).", "a search for a step's saddles with the learned potential PET-MAD (168 atoms): 4,976 s on 16 vCPUs (Intel Xeon).", "rev-vdW-DF2 search for a saddle and its ends in our DFT code, with the learned potential PET-MAD choosing the steps (168 atoms): 2,780 s on 16 vCPUs (AMD EPYC).", "r²SCAN+rVV10 single point on a slab in our DFT code, with a search for lower electronic states, 2 runs (150 to 168 atoms): 496 to 1,499 s each on 16 vCPUs (Intel Xeon).", "optB88-vdW single point on a slab in our DFT code, with a search for lower electronic states, 2 runs (150 to 168 atoms): 60 to 76 s each on 16 vCPUs (AMD EPYC).", "RPBE single point on a slab in our DFT code, with a search for lower electronic states, 2 runs (150 to 168 atoms): 80 to 141 s each on 16 vCPUs (Intel Xeon).", "rev-vdW-DF2 force constants of an adsorbate by finite differences in our DFT code, 3 runs (168 atoms): 1,825 to 2,435 s each on 16 vCPUs (AMD EPYC, Intel Xeon)."]}